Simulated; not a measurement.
{"formula": "Ru4Al3B2", "space_group": "P4/mmm", "property": "shifts of the vibrations at Γ with pressure", "method": {"name": "harmonic modes at Γ, from force constants by perturbation theory in r²SCAN, in cells with 2% less and more volume, with the shape and atoms relaxed", "program": "The DFT code, with our own scripts for the modes and their slopes", "known_error": "In our only test on a metal, Sb, the slope was nearly twice the measured one, while in 14 insulators without moments, half of 62 measured slopes, all under 10 cm⁻¹ per GPa, were met within 0.4."}, "notes": ["A Grüneisen parameter is −d ln ν/d ln V, and a slope is that times the frequency over the bulk modulus, both at zero pressure and 0 K.", "In our tests, two codes' Grüneisen parameters differed by up to 0.15 for lines above 170 cm⁻¹, and mostly by up to 0.4 for those from 90 to 150, and none under 90 was compared. For a line near 90 cm⁻¹ that pressure softens fast, they were −5.9 and −4.4.", "In our tests on 20 non-magnetic metals in r²SCAN, 1.5 times the k-points along each axis changed the highest line's Grüneisen parameter by 3% or less in 18, and by 10 and 14% in the other two.", "The k-points can move a metal's low modes far: in our tests a denser mesh raised one by half in one metal, and made a large imaginary one real in another."], "caution": "Some of these results are doubtful; see the notes after them.", "values": {"highest_mode_slope_cm-1_per_GPa": 2.6, "highest_mode_gruneisen_parameter": 0.96, "least_gruneisen_parameter_of_modes_from_50_cm-1": null, "modes": [{"frequency_cm-1": 73, "symmetry": "A2g", "allowed_in": "neither Raman nor infrared", "gruneisen_parameter": 4.7, "slope_cm-1_per_GPa": 1.4, "kinetic_energy_and_motion": "Ru 80%, Al 18%"}, {"frequency_cm-1": 102, "symmetry": "Eg", "allowed_in": "Raman", "gruneisen_parameter": 3.1, "slope_cm-1_per_GPa": 1.3, "kinetic_energy_and_motion": "Ru 96%"}, {"frequency_cm-1": 112, "symmetry": "A2u", "allowed_in": "infrared", "gruneisen_parameter": 3.8, "slope_cm-1_per_GPa": 1.8, "kinetic_energy_and_motion": "Ru 87%"}, {"frequency_cm-1": 126, "symmetry": "B2u", "allowed_in": "neither Raman nor infrared", "gruneisen_parameter": 3.3, "slope_cm-1_per_GPa": 1.7, "kinetic_energy_and_motion": "Ru 100%"}, {"frequency_cm-1": 129, "symmetry": "Eu", "allowed_in": "infrared", "gruneisen_parameter": 0.2, "slope_cm-1_per_GPa": 0.1, "kinetic_energy_and_motion": "Ru 89%"}, {"frequency_cm-1": 139, "symmetry": "Eg", "allowed_in": "Raman", "gruneisen_parameter": 2.4, "slope_cm-1_per_GPa": 1.4, "kinetic_energy_and_motion": "Ru 82%, Al 17%"}, {"frequency_cm-1": 141, "symmetry": "B2g", "allowed_in": "Raman", "gruneisen_parameter": 1.2, "slope_cm-1_per_GPa": 0.7, "kinetic_energy_and_motion": "Ru 97%"}, {"frequency_cm-1": 149, "symmetry": "B1g", "allowed_in": "Raman", "gruneisen_parameter": 1.6, "slope_cm-1_per_GPa": 1.0, "kinetic_energy_and_motion": "Ru 97%"}, {"frequency_cm-1": 167, "symmetry": "A1g", "allowed_in": "Raman", "gruneisen_parameter": null, "slope_cm-1_per_GPa": null, "kinetic_energy_and_motion": "Ru 100%"}, {"frequency_cm-1": 172, "symmetry": "B1u", "allowed_in": "neither Raman nor infrared", "gruneisen_parameter": 1.73, "slope_cm-1_per_GPa": 1.2, "kinetic_energy_and_motion": "Ru 98%"}, {"frequency_cm-1": 179, "symmetry": "Eu", "allowed_in": "infrared", "gruneisen_parameter": 0.64, "slope_cm-1_per_GPa": 0.5, "kinetic_energy_and_motion": "Ru 76%, Al 22%"}, {"frequency_cm-1": 195, "symmetry": "A2g", "allowed_in": "neither Raman nor infrared", "gruneisen_parameter": 0.97, "slope_cm-1_per_GPa": 0.8, "kinetic_energy_and_motion": "Ru 78%"}, {"frequency_cm-1": 207, "symmetry": "B1g", "allowed_in": "Raman", "gruneisen_parameter": 1.67, "slope_cm-1_per_GPa": 1.4, "kinetic_energy_and_motion": "Ru 90%"}, {"frequency_cm-1": 245, "symmetry": "Eu", "allowed_in": "infrared", "gruneisen_parameter": 1.48, "slope_cm-1_per_GPa": 1.5, "kinetic_energy_and_motion": "Ru 80%, Al 18%"}, {"frequency_cm-1": 246, "symmetry": "B2u", "allowed_in": "neither Raman nor infrared", "gruneisen_parameter": 1.8, "slope_cm-1_per_GPa": 1.8, "kinetic_energy_and_motion": "Al 100%"}, {"frequency_cm-1": 246, "symmetry": "Eg", "allowed_in": "Raman", "gruneisen_parameter": 1.73, "slope_cm-1_per_GPa": 1.8, "kinetic_energy_and_motion": "Al 80%, Ru 19%"}, {"frequency_cm-1": 253, "symmetry": "A2u", "allowed_in": "infrared", "gruneisen_parameter": 1.72, "slope_cm-1_per_GPa": 1.8, "kinetic_energy_and_motion": "Al 88%"}, {"frequency_cm-1": 254, "symmetry": "A1g", "allowed_in": "Raman", "gruneisen_parameter": 1.6, "slope_cm-1_per_GPa": 1.7, "kinetic_energy_and_motion": "Ru 96%"}, {"frequency_cm-1": 266, "symmetry": "A2u", "allowed_in": "infrared", "gruneisen_parameter": 0.97, "slope_cm-1_per_GPa": 1.1, "kinetic_energy_and_motion": "Al 94%"}, {"frequency_cm-1": 284, "symmetry": "Eu", "allowed_in": "infrared", "gruneisen_parameter": 1.82, "slope_cm-1_per_GPa": 2.2, "kinetic_energy_and_motion": "Al 86%"}, {"frequency_cm-1": 284, "symmetry": "B2g", "allowed_in": "Raman", "gruneisen_parameter": 1.79, "slope_cm-1_per_GPa": 2.1, "kinetic_energy_and_motion": "Ru 89%"}, {"frequency_cm-1": 293, "symmetry": "B2g", "allowed_in": "Raman", "gruneisen_parameter": 1.7, "slope_cm-1_per_GPa": 2.1, "kinetic_energy_and_motion": "Al 87%"}, {"frequency_cm-1": 296, "symmetry": "A2g", "allowed_in": "neither Raman nor infrared", "gruneisen_parameter": 2.19, "slope_cm-1_per_GPa": 2.7, "kinetic_energy_and_motion": "Al 65%, Ru 27%"}, {"frequency_cm-1": 308, "symmetry": "A2u", "allowed_in": "infrared", "gruneisen_parameter": 2.43, "slope_cm-1_per_GPa": 3.1, "kinetic_energy_and_motion": "Al 89%"}, {"frequency_cm-1": 310, "symmetry": "Eu", "allowed_in": "infrared", "gruneisen_parameter": 1.97, "slope_cm-1_per_GPa": 2.5, "kinetic_energy_and_motion": "Al 64%, Ru 32%"}, {"frequency_cm-1": 351, "symmetry": "Eu", "allowed_in": "infrared", "gruneisen_parameter": 1.38, "slope_cm-1_per_GPa": 2.0, "kinetic_energy_and_motion": "Al 79%"}, {"frequency_cm-1": 367, "symmetry": "A2g", "allowed_in": "neither Raman nor infrared", "gruneisen_parameter": 3.11, "slope_cm-1_per_GPa": 4.8, "kinetic_energy_and_motion": "B 80%, Ru 16%; stretches Ru–B"}, {"frequency_cm-1": 372, "symmetry": "Eu", "allowed_in": "infrared", "gruneisen_parameter": 2.01, "slope_cm-1_per_GPa": 3.1, "kinetic_energy_and_motion": "Al 79%"}, {"frequency_cm-1": 402, "symmetry": "B1g", "allowed_in": "Raman", "gruneisen_parameter": 2.09, "slope_cm-1_per_GPa": 3.5, "kinetic_energy_and_motion": "Al 85%"}, {"frequency_cm-1": 413, "symmetry": "A1g", "allowed_in": "Raman", "gruneisen_parameter": 1.86, "slope_cm-1_per_GPa": 3.2, "kinetic_energy_and_motion": "Al 97%"}, {"frequency_cm-1": 476, "symmetry": "Eu", "allowed_in": "infrared", "gruneisen_parameter": 1.7, "slope_cm-1_per_GPa": 3.4, "kinetic_energy_and_motion": "B 80%, Al 16%; stretches Ru–B"}, {"frequency_cm-1": 498, "symmetry": "A2u", "allowed_in": "infrared", "gruneisen_parameter": 2.16, "slope_cm-1_per_GPa": 4.5, "kinetic_energy_and_motion": "B 95%; stretches Ru–B"}, {"frequency_cm-1": 514, "symmetry": "Eg", "allowed_in": "Raman", "gruneisen_parameter": 1.87, "slope_cm-1_per_GPa": 4.0, "kinetic_energy_and_motion": "B 97%; stretches Ru–B"}, {"frequency_cm-1": 528, "symmetry": "B1u", "allowed_in": "neither Raman nor infrared", "gruneisen_parameter": 1.64, "slope_cm-1_per_GPa": 3.6, "kinetic_energy_and_motion": "B 98%; stretches Ru–B"}, {"frequency_cm-1": 556, "symmetry": "B1g", "allowed_in": "Raman", "gruneisen_parameter": 1.32, "slope_cm-1_per_GPa": 3.0, "kinetic_energy_and_motion": "B 92%; stretches Ru–B"}, {"frequency_cm-1": 582, "symmetry": "B2g", "allowed_in": "Raman", "gruneisen_parameter": 1.39, "slope_cm-1_per_GPa": 3.4, "kinetic_energy_and_motion": "B 95%; stretches Ru–B"}, {"frequency_cm-1": 629, "symmetry": "Eu", "allowed_in": "infrared", "gruneisen_parameter": 1.21, "slope_cm-1_per_GPa": 3.1, "kinetic_energy_and_motion": "B 88%; stretches Ru–B"}, {"frequency_cm-1": 638, "symmetry": "A1g", "allowed_in": "Raman", "gruneisen_parameter": 0.96, "slope_cm-1_per_GPa": 2.6, "kinetic_energy_and_motion": "B 93%; stretches Ru–B"}], "bulk_modulus_GPa": 240, "percent_change_of_axes_for_1_percent_of_volume": {"a": 0.34, "c": 0.32}}, "structure": {"cell": {"a": 8.484, "c": 2.926}, "sites": [["Ru", "4j", 0.3239, 0.3239, 0], ["Ru", "4l", 0.2551, 0, 0], ["Al", "1b", 0, 0, 0.5], ["Al", "1d", 0.5, 0.5, 0.5], ["Al", "4o", 0.1536, 0.5, 0.5], ["B", "4k", 0.1942, 0.1942, 0.5]], "relaxed_in": "r²SCAN", "starting_structure": "a calculated one from the Materials Project"}, "ground_state": {"method": "r²SCAN", "program": "dft", "energy_above_hull_meV_per_atom": 0, "magnetic_order": "none"}, "notes_on_the_results": {"notes": ["The line at 167 cm⁻¹ moves too unevenly on the two sides to have a single slope. Squeezing and stretching give Grüneisen parameters of 2.03 and 0.97. Any other figure for such a line is the mean of the two sides', and counts as no value.", "If it's really a metal, free electrons largely hide the infrared lines.", "A separate calculation of its harmonic spectrum, by frozen waves, found no imaginary mode at its own wavevectors."]}, "run_times": {"this_property": ["r²SCAN relaxation in a fixed cell, 5 runs (18 atoms, 396 k-points): from 19 s (4 steps) to 30 s (5 steps) on 16 vCPUs (AMD EPYC), summing to 2.2 min.", "r²SCAN DFPT Γ-point phonons with their ground state, 3 runs (18 atoms, 396 k-points): 16 min each on 16 vCPUs (AMD EPYC), summing to 48 min.", "Together these used 13 vCPU-hours."]}}